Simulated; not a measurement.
{"formula": "Cs2RbKI4", "space_group": "P2/m", "property": "Bader charges", "method": {"name": "r²SCAN+rVV10, with Bader's analysis of the density", "program": "our DFT code", "known_error": "In our tests on over 100 crystals, our DFT code's and VASP's mean charges of an element differed by 0.01 e in the median, and by about 0.3 e at most, in perchlorates, where our DFT code's match a calculation with all the electrons."}, "notes": ["A Bader charge is not an oxidation state: in a salt it's usually smaller, and in an alloy it also counts how the atoms share the space.", "Our own script averages the atoms' charges, and gives any maximum of the density on a bond between two like atoms of a non-metal or metalloid to those atoms.", "The values leave out spin–orbit coupling.", "The remaining notes are on the crystal's structure and ground state.", "The gap of a halide in r²SCAN+rVV10 is typically 25 to 35% too narrow, by our tests.", "With spin–orbit coupling a gap in r²SCAN+rVV10 is usually too narrow, so it needn't be nearer the real one than the gap without."], "values": {"mean_charges_e": {"Cs": 0.81, "Rb": 0.82, "K": 0.84, "I": -0.82}, "mean_basin_volumes_Å3": {"Cs": 41.9, "Rb": 30.6, "K": 24.1, "I": 64.1}}, "structure": {"cell": {"a": 9.045, "b": 5.219, "c": 9.14, "beta": 109.23}, "sites": [["Cs", "1a", 0, 0, 0], ["Cs", "1e", 0.5, 0.5, 0], ["Rb", "1f", 0, 0.5, 0.5], ["K", "1g", 0.5, 0, 0.5], ["I", "2m", 0.2492, 0, 0.7309], ["I", "2n", 0.2627, 0.5, 0.2724]], "relaxed_in": "r²SCAN+rVV10", "starting_structure": "a calculated one from the Alexandria database"}, "ground_state": {"method": "r²SCAN+rVV10", "program": "our DFT code", "energy_above_hull_meV_per_atom": 26, "magnetic_order": "none"}, "notes_on_the_results": {"notes": ["The basins leave out 3% of the cell, where the density is under 0.001 electrons per bohr³."]}, "run_times": {"this_property": ["Our DFT code, r²SCAN+rVV10 single point with Bader charges (8 atoms, 96 k-points): 42 s on 4 vCPUs (Intel Xeon)."]}}